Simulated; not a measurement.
{"formula": "Ca4Bi2O", "space_group": "I4/mmm", "property": "Seebeck coefficient against doping and temperature", "of": {"carriers": "holes"}, "method": {"name": "Boltzmann equation at a constant relaxation time, on r²SCAN's bands with spin–orbit coupling and without rVV10", "program": "The DFT code and BoltzTraP2 26.3.1", "known_error": "In our tests on 18 doped crystals with gaps under 1 eV in r²SCAN, it missed 76 measured coefficients by 24 μV/K in the median, and nine in ten by under 100. Our checks add no k-points between the lines that a note describes, so a value can occasionally be off by several times what they show, above all where many bands cross near an edge, as in a supercell."}, "notes": ["Each mass is that of one parabolic band with as many holes and the same conductivity or Seebeck coefficient. Those are of the holes alone, and count the undoped crystal's own among them.", "The values without an axis are for grains of all orientations side by side.", "While one sign of carrier conducts, the coefficient depends on how the relaxation time changes with energy, and not on its length. The second set of values has scattering in proportion to the density of states, which in doped crystals missed measurements by more, nearly always falling short, and sometimes had the wrong sign.", "The highest power factor is sought among the dopings of 10¹⁷ to 10²¹ per cm³ that give the coefficient the carriers' own sign, and leave the Fermi level within 0.5 eV of the gap.", "Doping only moves the Fermi level in the static crystal's bands, which is crude at 10²¹ per cm³. Phonon drag and polarons are left out, and whether the crystal can be so doped or so heated isn't calculated.", "The remaining notes are on the crystal's structure and ground state.", "Without spin–orbit coupling, the gap in r²SCAN+rVV10 of a compound of Pb, Bi or Po can be far wider than the real one, as it is in PbTe and Bi₂Te₃.", "With spin–orbit coupling a gap in r²SCAN+rVV10 is usually too narrow, so it needn't be nearer the real one than the gap without."], "caution": "Some of these results are doubtful; see the notes after them.", "values": {"net_doping_per_cm3": [1e+18, 1e+19, 1e+20, 1e+21], "seebeck_coefficient_microvolt_per_K": {"300 K": [376, 194, 63, null], "600 K": [476, 284, 119, null], "900 K": [347, 339, 163, null]}, "seebeck_coefficient_with_scattering_by_density_of_states_microvolt_per_K": {"300 K": [299, 134, 30, null], "600 K": [406, 218, 66, null], "900 K": [248, 268, 99, null]}, "seebeck_coefficient_by_axis_microvolt_per_K": {"a": {"300 K": [371, 190, 63, null], "600 K": [474, 282, 119, null], "900 K": [318, 337, 164, null]}, "c": {"300 K": [396, 205, 64, null], "600 K": [485, 290, 120, null], "900 K": [449, 343, 162, null]}}, "conductivity_over_relaxation_time_1e18_per_ohm_m_s": {"300 K": [0.1, 0.96, 8.3, null], "600 K": [0.089, 0.88, 7.8, null], "900 K": [0.11, 0.8, 7.2, null]}, "conductivity_over_relaxation_time_by_axis_1e18_per_ohm_m_s": {"a": {"300 K": [0.12, 1.1, 9.3, null], "600 K": [0.1, 1.0, 8.8, null], "900 K": [0.13, 0.9, 8.1, null]}, "c": {"300 K": [0.065, 0.67, 6.3, null], "600 K": [0.064, 0.64, 5.9, null], "900 K": [0.076, 0.59, 5.4, null]}}, "undoped_seebeck_coefficient_microvolt_per_K": {"300 K": -46, "600 K": -2, "900 K": 10}, "undoped_seebeck_coefficient_with_scattering_by_density_of_states_microvolt_per_K": {"300 K": -198, "600 K": -123, "900 K": -70}, "undoped_seebeck_coefficient_by_axis_microvolt_per_K": {"a": {"300 K": -151, "600 K": -70, "900 K": -42}, "c": {"300 K": 586, "600 K": 355, "900 K": 268}}, "undoped_conductivity_over_relaxation_time_1e18_per_ohm_m_s": {"300 K": 3.2e-06, "600 K": 0.0053, "900 K": 0.081}, "undoped_conductivity_over_relaxation_time_by_axis_1e18_per_ohm_m_s": {"a": {"300 K": 4.1e-06, "600 K": 0.0066, "900 K": 0.1}, "c": {"300 K": 1.4e-06, "600 K": 0.0026, "900 K": 0.041}}, "undoped_carriers_of_each_sign_per_cm3": {"300 K": 15000000000000.0, "600 K": 2.9e+16, "900 K": 5e+17}, "fermi_level_below_the_valence_band_top_eV": {"300 K": [-0.04, 0.03, 0.17, null], "600 K": [-0.15, -0.02, 0.15, null], "900 K": [-0.27, -0.1, 0.12, null]}, "conductivity_mass_in_electron_masses": {"300 K": [0.28, 0.29, 0.34, null], "600 K": [0.32, 0.32, 0.36, null], "900 K": [0.35, 0.36, 0.39, null]}, "seebeck_mass_in_electron_masses": {"300 K": [0.4, 0.42, 0.46, null], "600 K": [0.44, 0.45, 0.48, null], "900 K": [0.47, 0.47, 0.5, null]}, "highest_power_factor_over_relaxation_time_1e10_W_per_m_K2_s": {"300 K": 4.1, "600 K": 11, "900 K": 20}, "doping_at_that_power_factor_per_cm3": {"300 K": 3e+19, "600 K": 8e+19, "900 K": 1e+20}, "seebeck_coefficient_at_that_power_factor_microvolt_per_K": {"300 K": 129, "600 K": 135, "900 K": 141}, "gap_of_these_bands_eV": 0.65}, "structure": {"cell": {"a": 4.714, "c": 16.432}, "sites": [["Ca", "4c", 0, 0.5, 0], ["Ca", "4e", 0, 0, 0.1632], ["Bi", "4e", 0, 0, 0.3594], ["O", "2a", 0, 0, 0]], "relaxed_in": "r²SCAN+rVV10", "starting_structure": "a calculated one from the Open Quantum Materials Database"}, "ground_state": {"method": "r²SCAN+rVV10", "program": "dft", "energy_above_hull_meV_per_atom": 0, "magnetic_order": "none"}, "notes_on_the_results": {"notes": ["The undoped crystal's own electrons and holes change the coefficient by 10 μV/K or more up to 10¹⁸ per cm³ at 900 K, and the second set's often at heavier doping and lower temperature too. Those values hang on the gap, and on giving electrons and holes the same relaxation time. r²SCAN usually makes a gap too narrow. HSE06 gives these bands a gap of 0.87 eV.", "The bands have a gap of 0.65 eV, against a gap of 1.17 eV without spin–orbit coupling.", "Within 0.3 eV of their top, the valence bands have maxima at Γ (one valley) and at Γ (one valley, 0.03 eV lower).", "The sums count the calculated bands' states within 1.2 eV of the band edges, with BoltzTraP2's limit on the Fermi function's argument (fd._FD_XMAX) set to 60. For the second set, our script finds the mean squared velocity at each energy in bins of 0.005 meV, on up to eight randomly shifted k-meshes.", "BoltzTraP2 interpolated the bands from 269 k-points that symmetry leaves distinct, and misses further points near the edges by about 1 meV. The crystal's lattice planes lie up to 8.2 Å apart, so each k-point near a band edge was put on a line of 12 across the zone, at right angles to those planes. As a check, the sums were repeated with lines of half as many, and with a Fourier series that is smoother from one line to the next, each time with other random shifts. That changes the given tables of Seebeck coefficients and conductivities by 5% or less, with a coefficient's size taken as at least 86 μV/K and at most 500.", "The undoped values hang on the gap, and the coefficient above all on the assumption that electrons and holes have the same relaxation time. At 900 K the two sets disagree even in its sign, so the bands alone don't settle it. At 300 and 600 K they hold only for a perfect crystal, since a real one's defects can outnumber so few carriers.", "A null Seebeck coefficient at one doping is where the Fermi level would lie over 0.5 eV beyond the gap, which wasn't calculated.", "The remaining notes are on the crystal's structure and ground state.", "The crystal's relaxation began in space group I4mm with 7 atoms in the primitive cell, and ended within 0.03 Å of the higher symmetry of space group I4/mmm."]}, "run_times": {"this_property": ["r²SCAN single point, 2 runs (7 atoms): 4 s (75 k-points) and 6 s (243 k-points) on 4 vCPUs (AMD EPYC).", "r²SCAN single point with band energies, 3 runs (7 atoms, 75 k-points): from 5 s (bands at 12 k-points) to 10 s (bands at 6 k-points) on 4 vCPUs (AMD EPYC), summing to 23 s.", "r²SCAN+SOC single point with band energies, 4 runs (7 atoms, 75 k-points): from 10 s (bands at 23 k-points) to 18 s (bands at 47 k-points) on 16 vCPUs (AMD EPYC), summing to 57 s.", "r²SCAN+SOC single point with band energies (7 atoms, 75 k-points, bands at 155 k-points): 3.8 min on 4 vCPUs (Intel Xeon).", "BoltzTraP2, band interpolation and Boltzmann transport, 3 runs (7 atoms, 9 bands): from 18 s (269 irreducible k-points) to 20 s (222 irreducible k-points) on 4 vCPUs (AMD EPYC), summing to 56 s.", "BoltzTraP2, band interpolation and search for valleys (7 atoms, 9 bands, 120 irreducible k-points): 6 s on 4 vCPUs (Intel Xeon).", "Together these used 37 vCPU-minutes."]}}